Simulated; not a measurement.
{"title": "A matched pair for the selective deposition of Mo: MoCl₅, with SiMe₃(NMe₂) as the inhibitor, on oxidised Mo and on SiO₂", "precursor": "MoCl₅ [molybdenum pentachloride]", "inhibitor": "SiMe₃(NMe₂) [(dimethylamino)trimethylsilane]", "co-reactant": "H₂ [hydrogen]", "series": ["Selective deposition: MoCl₅ [molybdenum pentachloride], after SiMe₃(NMe₂) [(dimethylamino)trimethylsilane], on two surfaces. The first is each member in turn, and the second is amorphous SiO₂ with 4.1 OH per nm²", "Selective deposition: MoCl₅ [molybdenum pentachloride], after each inhibitor, on two surfaces. The first is amorphous MoO₃ with 4.1 OH per nm² (a model of molybdenum's native oxide), and the second is amorphous SiO₂ with 4.1 OH per nm²"], "method": "Plane-wave PAW DFT, on periodic slabs. Learned potentials quenched any glass and proposed the poses and paths, and r²SCAN+rVV10 refined the lowest, so it gives the structures, bond lengths and charges. The other functionals' energies are single points on those structures, with hybrids only where the slab has a gap. A lower pose or path may exist, and only a few sorts of first reaction were searched. On a layer those were up to three sorts at what is left of the surface, and one attack on the inhibitor.", "known_errors": "Such calculations failed our test of whether they predict a measured selectivity. A kinetic rule, which we fixed beforehand, turned their energies into a call of growth on one surface, on the other, or with no selectivity. It was right for 22 of 50 published cases (44%), where always saying “no selectivity” is right for 25. Of the 25 selective cases it got 6 and had 3 backwards, and it called 9 of the other 25 selective. Where all the functionals agreed it was right for 19 of 38. On 24 further cases it got 11, as does that same guess. This tests the slabs, the energies and that rule together, and says nothing of any one energy's accuracy. The simpler comparisons of rates that are given here weren't tested themselves, and neither they nor the methods' agreement should be read as a forecast of whether or where a film grows. Each surface is one small, ideal patch, which is taken to stay as it is. A rate is that of the most reactive site that was found, however scarce, so a face with few such sites can seem as reactive as one with many. Steps, grain boundaries, dirt, later reactions, the precursor's decomposition in the gas and the growth of nuclei are left out, so a ratio of first steps' rates isn't a film's selectivity. This method's transition states missed our check against measurements: r²SCAN+rVV10 put 18 of 19, mostly of small molecules on silicon and metals, lower against the gas than experiments do, and was off by 0.38 eV on average (76% of their mean size, or 3.7 decades in a rate at 250 °C), and rev-vdW-DF2 by 0.30 eV (59%). A second check judged r²SCAN+rVV10's mean errors by pass marks that we fixed beforehand. Its measurements are mostly of small molecules, and its desorptions mostly of weakly bound ones, near 200 K. The 55 free-energy barriers to desorption from metals were 22% off, mostly too high, which passes, but is no better than guessing one value for all (rev-vdW-DF2 was 30% off, mostly too low, and misses). Without Au and Ag r²SCAN+rVV10's error is 32%, which would miss. The 31 on bare oxides and graphite were 18% off, which passes (rev-vdW-DF2 was 29% off, and misses). The 20 prefactors of desorption were 1.5 decades off, mostly too high, which only just passes, but is no better than guessing one value for all. The 16 free-energy barriers to a first reaction on metals were 26% off, mostly too low, which misses (rev-vdW-DF2 was 26% off, mostly too low, and misses). The 14 free-energy barriers to a layer's decomposition on metals were 51% off, mostly too high, which misses, and is no better than guessing one value for all (rev-vdW-DF2 was 50% off, and misses). The worst was four times too high, in a perfect layer that left its fragments no free site, and 3 more layers gave no value. The 10 chances that a precursor reacts at a collision were 4.2 decades off, too high in 8, which misses, and is no better than guessing one value for all (rev-vdW-DF2 was 4.0 decades off, too high in 8, and misses). About half of those references are our estimates from the dose that saturates a face, whereas the calculation is for its best site. The 12 chances that H₂ or CH₄ reacts at a collision with a metal were 1.6 decades off, too high in 12, which passes (rev-vdW-DF2 was 1.0 decades off, too high in 10, and passes). The 43 full layers' densities were 27% off, which misses. On metals the outcome was right for 42 of 43 molecules that react on heating, and 18 of 27 that leave whole, which misses. Another 5 of its slowest cases hadn't ended. No rate was checked for a precursor of Mo, Ru or Hf, on a native oxide, or for any precursor on a layer. The SiO₂ slab isn't in its lowest form. The values here count from the slab as it was prepared, unless they say otherwise.", "definitions": "Energies are electronic ones, in eV, with no zero-point term. A binding energy, a top and a reaction energy count from the surface and the molecule apart, and are negative where they lie lower. A reaction's top is its highest saddle, or what stands in for one, and its products may lie higher still. Its barrier is that top above the whole molecule's bound state, as it's given. No barrier was searched between that state and the gas or a path's start, so the desorption barrier is taken as the binding's size. A reaction's values are those of the site where its path was followed, and its product may lie lower at another. A table of the fastest reaction's rates takes each method's own fastest at each temperature. But on a layer each reaction's way in from the gas was followed too, and gives the top where it's the harder step. A layer's loss counts from the intact layer, with any co-reactant apart. It's that of one of the better-held molecules, so a weaker one may go sooner, and the last ones later. A method that has no value for it is given r²SCAN+rVV10's in the fates. Those and the uptakes are a freshly dosed layer's, before any co-reactant. A star marks what is bound to the surface, and ·H a molecule or ligand that has taken up a hydrogen.", "rates": {"about": "Rates are by transition-state theory, from each named method's energies on r²SCAN+rVV10's structures, with a value for each temperature. The spread is the range of the methods' logarithms. rev-vdW-DF2 and optB88-vdW are close kin, so their agreement shows little. Gases are ideal, with their translation, rigid rotation, symmetry number and spin. Calculated vibrations are r²SCAN+rVV10's harmonic ones, of the whole molecule and of the surface's light atoms that it engages. A small imaginary one counts as real, and any under 50 cm⁻¹ is raised to that. Vibrations from the clean face are r²SCAN+rVV10's harmonic ones for the same sort of state without the inhibitor, so they leave out any entropy that crowding takes. Estimated vibrations come from a rule of ours, which turns a gas's rigid motions into soft vibrations and is fitted to calculated ones, so their prefactors are only typical ones. On 919 calculated states, most of them outside that fit, it misses the free energy's thermal part by 12% on average (about 13-fold in a rate at 280 °C), and by far more with bulky ligands, so it's shifted to match a like calculated state where there is one. Every site is taken to cover 0.2 nm², to match the calculated one, to ignore its neighbours and to trap each molecule that strikes it while it's empty. Desorption follows from that by detailed balance. “At once” marks a constant over kT/h, about 10¹³ s⁻¹, where this theory fails and no spread is given. A reaction's rate is how fast an unreacted site is converted for good, if that were its only reaction. A product can fall back until its by-product leaves, or until a further step uses it up, which is assumed to take a second. Only the time that a site spends unreacted is counted, so a rate can exceed that step's. A layer's group that leaves as a molecule counts as lost only once it's in the gas. The rate includes the wait for a molecule, so it can't exceed the collisions, and methods that all reach that limit may still differ on the barrier. Tunnelling, other conformers and a weakly bound molecule's free gliding are left out, so the spread isn't the whole error. These are single steps on an ideal face, and not rates of growth.", "celsius": [250, 400, 550], "pressures_Pa": {"precursor": 10, "inhibitor": 100, "co-reactant": 100}}, "surfaces": {"oxidised Mo": {"is": "amorphous MoO₃ with 4.1 OH per nm² (a model of molybdenum's native oxide)", "note": "This is one patch of 1.5 nm² of one glass, whose sites differ from each other and from other patches'. It has a hollow about 5 Å deep. All of its Mo is Mo(VI), where a real native oxide has lower oxides and the metal beneath it, which can take or give electrons.", "slab's_band_edges_from_the_vacuum_eV": {"r²SCAN+rVV10": {"highest_filled": -8.36, "lowest_empty": -6.07}, "HSE06-D3(BJ)": {"highest_filled": -9.15, "lowest_empty": -5.84}}}, "SiO₂": {"is": "amorphous SiO₂ with 4.1 OH per nm²", "note": "This is one patch of 1.5 nm² of one glass, whose sites differ from each other and from other patches'. It has strained small rings, and hollows about 5 Å deep.", "slab's_band_edges_from_the_vacuum_eV": {"r²SCAN+rVV10": {"highest_filled": -8.15, "lowest_empty": -1.93}, "HSE06-D3(BJ)": {"highest_filled": -9.09, "lowest_empty": -1.75}}}}, "precursor_on_the_clean_surfaces": {"oxidised Mo": {"doubts": ["Some of these results are doubtful; see the notes after them."], "whole_molecule": {"held_by": "1 bond between its Mo and the face's O and 2 hydrogen bonds between its Cl and the face's H", "shortest_distances_Å": {"its Mo to the face's O": 2.08, "its Cl to the face's H": 2.13}, "its_most_stretched_bond": "Mo–Cl, by 7%", "bader_charge_of_the_bound_molecule_e": 0.04, "binding_energy_eV": {"r²SCAN+rVV10": -1.14, "rev-vdW-DF2": -1.0, "optB88-vdW": -1.2, "HSE06-D3(BJ)": -0.95, "spread": "0.25 eV (22%)"}, "vibrations": "calculated", "desorption": {"log10_prefactor_per_second_at_400_C": 17.2, "log10_rate_constant_per_second": {"r²SCAN+rVV10": [7.4, 9.6, 11.0], "rev-vdW-DF2": [8.7, 10.7, 11.8], "optB88-vdW": [6.8, 9.2, 10.6], "HSE06-D3(BJ)": [9.3, 11.1, 12.2], "spread": [2.5, 1.9, 1.6]}}}, "fastest_reaction_by_r²SCAN+rVV10_at_400_C": {"equation": "O–H* + MoCl₅ → O–MoCl₄* + HCl, with that O pulled off the face", "doubts": ["Some of these results are doubtful; see the notes after them."], "sort": "exchange of its Cl with the face's O–H", "lengths_at_its_top_Å": {"O–H, parting": 2.06, "H–Cl, forming": 1.31, "Mo–O, forming": 1.81}, "reaction_energy_with_the_by_product_in_the_gas_eV": {"r²SCAN+rVV10": -0.78, "rev-vdW-DF2": -0.79, "optB88-vdW": -0.9}, "vibrations": "calculated and estimated", "log10_prefactor_per_second_at_400_C": 13.0, "notes_on_the_results": {"doubts": ["A constrained structure stands in for its transition state, so its rate is rough."]}}, "other_reactions": [{"equation": "MoCl₅ → MoCl₄* + Cl*", "doubts": ["Some of these results are doubtful; see the notes after them."], "r²SCAN+rVV10": {"reaction_energy_eV": -1.24}, "notes_on_the_results": {"doubts": ["Its top is a constrained structure, and no saddle.", "At 400 °C its product mostly falls back.", "Its reaction energy is that of a lower form of the product, to which no way was calculated."]}}], "notes_on_the_results": {"doubts": ["D3's coefficients for Mo switch near these structures, by a step of about 0.18 eV for each such atom, so HSE06-D3(BJ)'s values are less sure."]}}, "SiO₂": {"cell": "1.45 nm², 101 atoms before the gas, 1×1 k-points and 540 eV", "whole_molecule": {"held_by": "1 bond between its Mo and the face's O and 1 hydrogen bond between its Cl and the face's H", "shortest_distances_Å": {"its Mo to the face's O": 2.28, "its Cl to the face's H": 2.11}, "bader_charge_of_the_bound_molecule_e": -0.04, "binding_energy_eV": {"r²SCAN+rVV10": -1.08, "rev-vdW-DF2": -0.9, "optB88-vdW": -1.18, "HSE06-D3(BJ)": -1.15, "spread": "0.28 eV (26%)"}, "vibrations": "calculated", "desorption": {"log10_prefactor_per_second_at_400_C": 17.6, "log10_rate_constant_per_second": {"r²SCAN+rVV10": [8.3, 10.4, 11.7], "rev-vdW-DF2": [10.0, 11.7, 12.8], "optB88-vdW": [7.4, 9.7, 11.1], "HSE06-D3(BJ)": [7.6, 9.9, 11.3], "spread": [2.6, 2.0]}}}, "fastest_reaction_by_r²SCAN+rVV10_at_400_C": {"equation": "O–H* + MoCl₅ → O–MoCl₄* + HCl", "doubts": ["Some of these results are doubtful; see the notes after them."], "sort": "exchange of its Cl with the face's O–H", "lengths_at_its_top_Å": {"O–H, parting": 1.83, "H–Cl, forming": 1.31, "Mo–O, forming": 1.96}, "reaction_energy_with_the_by_product_in_the_gas_eV": {"r²SCAN+rVV10": -0.2, "rev-vdW-DF2": -0.15, "optB88-vdW": -0.4, "HSE06-D3(BJ)": -0.35, "spread": "0.25 eV (125%)"}, "the_same_with_the_product_settled_to_a_lower_form_which_the_rates_do_not_use_eV": {"r²SCAN+rVV10": -0.67, "rev-vdW-DF2": -0.5, "optB88-vdW": -0.65, "HSE06-D3(BJ)": -0.72, "spread": "0.22 eV (33%)"}, "desorption_barrier_of_the_by_product_eV": {"r²SCAN+rVV10": 0.34, "rev-vdW-DF2": 0.31, "optB88-vdW": 0.4, "HSE06-D3(BJ)": 0.37, "spread": "0.09 eV (26%)"}, "vibrations": "calculated", "log10_prefactor_per_second_at_400_C": 13.3, "notes_on_the_results": {"doubts": ["Another proposed path, which might be lower, came to nothing in DFT."]}}, "other_reactions": [{"equation": "MoCl₅ → MoCl₄* + Cl*", "no_result": "DFT followed it, but its top, its product or its rate was unsound, so its values are left out. As calculated it wasn't clearly faster than those that are given, though it might be."}]}}, "inhibitor_on_the_clean_surfaces": {"oxidised Mo": {"doubts": ["Some of these results are doubtful; see the notes after them."], "whole_molecule": {"held_by": "its charge, as an ion, with no bond or hydrogen bond, going by distances", "shortest_distances_Å": {"its H to the face's O": 2.26}, "its_most_stretched_bond": "Si–N, by 6%", "bader_charge_of_the_bound_molecule_e": 0.95, "binding_energy_eV": {"r²SCAN+rVV10": -1.09, "rev-vdW-DF2": -0.82, "optB88-vdW": -1.12, "HSE06-D3(BJ)": -1.23, "spread": "0.41 eV (38%)"}, "vibrations": "calculated", "desorption": {"log10_prefactor_per_second_at_400_C": 16.3, "log10_rate_constant_per_second": {"r²SCAN+rVV10": [7.2, 9.3, 10.5], "rev-vdW-DF2": [9.8, 11.3, 12.2], "optB88-vdW": [6.9, 9.0, 10.3], "HSE06-D3(BJ)": [5.8, 8.2, 9.6], "spread": [4.0, 3.1, 2.6]}}}, "fastest_reaction_by_r²SCAN+rVV10_at_400_C": {"equation": "O–H* + SiMe₃(NMe₂) → O–SiMe₃* + HNMe₂", "doubts": ["Some of these results are doubtful; see the notes after them."], "sort": "exchange of its NMe₂ with the face's O–H", "lengths_at_its_top_Å": {"O–H, parting": 2.07, "H–N, forming": 1.02, "Si–O, forming": 1.92}, "vibrations": "calculated and estimated", "log10_prefactor_per_second_at_400_C": 10.2, "notes_on_the_results": {"doubts": ["A constrained structure stands in for its transition state, so its rate is rough."]}}, "other_reactions": [{"equation": "SiMe₃(NMe₂) → SiMe₃* + NMe₂*", "r²SCAN+rVV10": {"reaction_energy_eV": -1.36}, "notes_on_the_results": {"doubts": ["At 400 °C its product mostly falls back."]}}], "notes_on_the_results": {"doubts": ["In r²SCAN+rVV10 both the bound molecule and the face have gained spin, so an electron has probably moved between them, and the binding includes that.", "The bound molecule is an ion, with a Bader charge of +0.9 e and no bond to the face.", "The search for poses also met a reacted state at about -2.8 eV in r²SCAN+rVV10, below the bound molecule and every product on the surface that is given. No path to it is given, so the molecule may be held more firmly than these values and rates suggest.", "D3's coefficients for Mo switch near these structures, by a step of about 0.17 eV for each such atom, so HSE06-D3(BJ)'s values are less sure.", "The program warned of the electronic state or energy of the bound molecule (changed order)."]}}, "SiO₂": {"cell": "1.45 nm², 101 atoms before the gas, 1×1 k-points and 540 eV", "whole_molecule": {"held_by": "1 hydrogen bond between its N and the face's H", "shortest_distances_Å": {"its N to the face's H": 1.61}, "its_most_stretched_bond": "Si–N, by 3%", "bader_charge_of_the_bound_molecule_e": 0.12, "binding_energy_eV": {"r²SCAN+rVV10": -1.08, "rev-vdW-DF2": -1.06, "optB88-vdW": -1.3, "HSE06-D3(BJ)": -1.18, "ωB97M-V": -1.06, "spread": "0.24 eV (22%)"}, "vibrations": "calculated", "desorption": {"log10_prefactor_per_second_at_400_C": 18.2, "log10_rate_constant_per_second": {"r²SCAN+rVV10": [8.8, 10.9, 12.2], "rev-vdW-DF2": [9.0, 11.1, 12.4], "optB88-vdW": [6.7, 9.3, 10.9], "HSE06-D3(BJ)": [7.9, 10.2, 11.7], "ωB97M-V": [9.1, 11.1, 12.4], "spread": [2.4, 1.8, 1.5]}}}, "fastest_reaction_by_r²SCAN+rVV10_at_400_C": {"equation": "O–H* + SiMe₃(NMe₂) → O–SiMe₃* + HNMe₂", "doubts": ["Some of these results are doubtful; see the notes after them."], "sort": "exchange of its NMe₂ with the face's O–H", "lengths_at_its_top_Å": {"O–H, parting": 2.16, "H–N, forming": 1.02, "Si–O, forming": 1.93}, "desorption_barrier_of_the_by_product_eV": {"r²SCAN+rVV10": 0.51, "rev-vdW-DF2": 0.47, "optB88-vdW": 0.66, "HSE06-D3(BJ)": 0.54, "ωB97M-V": 0.54, "spread": "0.19 eV (37%)"}, "vibrations": "calculated", "log10_prefactor_per_second_at_400_C": 12.1, "notes_on_the_results": {"doubts": ["An approximate top stands in for its transition state, so its rate is rough.", "Its top is a saddle that a separate search of ours found, and wasn't converged again here."]}}}}, "inhibitor_layers": {"oxidised Mo": {"form": "a layer of SiC₃H₉ from SiMe₃(NMe₂), held by Si–O bonds, in place of some of the face's H (SiMe₃(NMe₂) + H* → SiC₃H₉* + C₂H₇N)", "doubts": ["Some of these results are doubtful; see the notes after them."], "molecules_in_the_cell": 4, "molecules_per_nm2": 2.7, "height_Å": 2.9, "bonds_to_the_face": {"Si–O": {"for_each_molecule": 1.0, "mean_Å": 1.69}}, "share_of_the_face_hidden_from_above": 0.79, "widest_opening_from_above_Å": 2.3, "widest_opening_with_one_missing_Å": 6.2, "face's_protons_left_in_the_cell": {"O–H": 2}, "energy_of_adding_the_first_eV": {"r²SCAN+rVV10": -1.19, "rev-vdW-DF2": -1.15, "optB88-vdW": -1.31, "HSE06-D3(BJ)": -1.13, "ωB97M-V": -1.03, "spread": "0.28 eV (24%)"}, "loss_by_heat": {"equation": "C₃H₉OSi* + H* → C₃H₁₀OSi", "doubts": ["Its top is the highest structure on the lowest way through all that DFT's search calculated, and may be no true saddle.", "Some of these results are doubtful; see the notes after them."], "reaction_energy_with_the_by_product_in_the_gas_eV": {"r²SCAN+rVV10": 1.15, "rev-vdW-DF2": 0.92, "optB88-vdW": 1.21, "HSE06-D3(BJ)": 0.83, "ωB97M-V": 1.19, "spread": "0.38 eV (33%)"}, "vibrations": "calculated and estimated", "log10_rate_per_molecule_per_second": {"r²SCAN+rVV10": [2.6, 5.0, 6.6], "rev-vdW-DF2": [3.5, 5.7, 7.2], "optB88-vdW": [3.3, 5.6, 7.1], "HSE06-D3(BJ)": [5.7, 7.4, 8.6], "ωB97M-V": [2.2, 4.7, 6.3], "spread": [3.5, 2.7, 2.3]}, "notes_on_the_results": {"doubts": ["An approximate top stands in for its transition state, so its rate is rough.", "D3's coefficients for Mo switch near these structures, by a step of about 0.17 eV for each such atom, so HSE06-D3(BJ)'s values are less sure.", "The step C₃H₉OSi* + H* → C₃H₁₀OSi uses up a cell's 2 remaining acidic H, so by itself it can take at most 2 of its 4 molecules, and only thins the layer.", "The layer is crowded, in that its weakest molecule gains 0.5 eV less than a lone one in r²SCAN+rVV10. Any one molecule's loss can relieve that, so a fast loss may only thin the layer."]}}, "loss_by_H₂": {"equation": "C₃H₉OSi* + H₂ → C₃H₁₀OSi + H*", "doubts": ["Some of these results are doubtful; see the notes after them."], "reaction_energy_with_the_by_product_in_the_gas_eV": {"r²SCAN+rVV10": 1.48, "rev-vdW-DF2": 1.36, "optB88-vdW": 1.63, "HSE06-D3(BJ)": 0.96, "ωB97M-V": 1.3, "spread": "0.67 eV (45%)"}, "vibrations": "calculated", "log10_rate_per_molecule_per_second": {"r²SCAN+rVV10": [-9.5, -6.6, -4.7], "rev-vdW-DF2": [-9.0, -6.2, -4.4], "optB88-vdW": [-9.2, -6.4, -4.5], "HSE06-D3(BJ)": [-6.8, -4.5, -3.0], "spread": [2.7, 2.1]}, "notes_on_the_results": {"doubts": ["A stretch of its way has no located saddle, and a higher one may lie there.", "D3's coefficients for Mo switch near these structures, by a step of about 0.17 eV for each such atom, so HSE06-D3(BJ)'s values are less sure.", "The layer is crowded, in that its weakest molecule gains 0.5 eV less than a lone one in r²SCAN+rVV10. Any one molecule's loss can relieve that, so a fast loss may only thin the layer."]}}, "notes_on_the_results": {"doubts": ["D3's coefficients for Mo switch near these structures, by a step of about 0.17 eV for each such atom, so HSE06-D3(BJ)'s values are less sure."]}}, "SiO₂": {"form": "a layer of SiC₃H₉ from SiMe₃(NMe₂), held by Si–O bonds, in place of some of the face's H (SiMe₃(NMe₂) + H* → SiC₃H₉* + C₂H₇N)", "molecules_in_the_cell": 4, "molecules_per_nm2": 2.8, "height_Å": 3.1, "bonds_to_the_face": {"Si–O": {"for_each_molecule": 1.0, "mean_Å": 1.67}}, "share_of_the_face_hidden_from_above": 0.79, "widest_opening_from_above_Å": 3.2, "widest_opening_with_one_missing_Å": 5.1, "face's_protons_left_in_the_cell": {"O–H": 2}, "energy_of_adding_the_first_eV": {"r²SCAN+rVV10": -1.06, "rev-vdW-DF2": -0.97, "optB88-vdW": -1.11, "HSE06-D3(BJ)": -1.12, "ωB97M-V": -1.06, "spread": "0.15 eV (14%)"}, "loss_by_heat": {"equation": "C₃H₉OSi* + H* → C₃H₁₀OSi", "doubts": ["Some of these results are doubtful; see the notes after them."], "reaction_energy_with_the_by_product_in_the_gas_eV": {"r²SCAN+rVV10": 2.16, "rev-vdW-DF2": 1.95, "optB88-vdW": 2.21, "HSE06-D3(BJ)": 2.31, "ωB97M-V": 2.17, "spread": "0.36 eV (17%)"}, "vibrations": "calculated and estimated", "log10_rate_per_molecule_per_second": {"r²SCAN+rVV10": [2.0, 4.1], "rev-vdW-DF2": [-0.4, 2.7, 4.7], "optB88-vdW": [-1.5, 2.2, 4.3], "HSE06-D3(BJ)": [-2.5, 1.3, 3.5], "ωB97M-V": [1.8, 3.9]}, "notes_on_the_results": {"doubts": ["Its top has no imaginary vibration among the atoms that were moved, so it's very flat, or needs more of the face to move.", "A path with a saddle 0.28 eV lower was passed over, for its poorer product or its other stages.", "The step C₃H₉OSi* + H* → C₃H₁₀OSi uses up a cell's 2 remaining acidic H, so by itself it can take at most 2 of its 4 molecules, and only thins the layer.", "The layer is crowded, in that its weakest molecule gains 0.4 eV less than a lone one in r²SCAN+rVV10. Any one molecule's loss can relieve that, so a fast loss may only thin the layer."]}}, "loss_by_H₂": {"equation": "C₃H₉Si* + H₂ → C₃H₁₀Si + H*", "doubts": ["Some of these results are doubtful; see the notes after them."], "reaction_energy_with_the_by_product_in_the_gas_eV": {"rev-vdW-DF2": 1.13, "HSE06-D3(BJ)": 1.21, "ωB97M-V": 1.29}, "vibrations": "calculated", "log10_rate_per_molecule_per_second": {"rev-vdW-DF2": [-19.4, -14.2, -10.9], "optB88-vdW": [-20.0, -14.7, -11.3], "HSE06-D3(BJ)": [-14.7, -11.3], "ωB97M-V": [-21.4, -15.8, -12.2]}, "notes_on_the_results": {"doubts": ["The layer is crowded, in that its weakest molecule gains 0.4 eV less than a lone one in r²SCAN+rVV10. Any one molecule's loss can relieve that, so a fast loss may only thin the layer."]}}}}, "precursor_on_a_full_layer": {"oxidised Mo": {"note": "These take the layer as given, though r²SCAN+rVV10 doesn't show it to stay at 250 or 400 or 550 °C.", "doubts": ["Some of these results are doubtful; see the notes after them."], "whole_molecule": {"held_by": "bonding of its Mo to the face's O and hydrogen bonding of its Cl to the face's H", "shortest_distances_Å": {"its Cl to the face's H": 2.12, "its Mo to the face's O": 1.81}, "height_of_its_Mo_above_the_undisturbed_layer's_highest_heavy_atom_Å": 0.3, "bader_charge_of_the_bound_molecule_e": -0.13, "binding_energy_eV": {"r²SCAN+rVV10": -0.71, "rev-vdW-DF2": -0.6, "optB88-vdW": -0.86, "HSE06-D3(BJ)": -0.35, "spread": "0.51 eV (72%)"}, "vibrations": "estimated", "desorption": {"log10_rate_constant_per_second": {"r²SCAN+rVV10": [11.9, "at once", "at once"], "rev-vdW-DF2": [13.0, "at once", "at once"], "optB88-vdW": [10.5, 12.0, 13.0], "HSE06-D3(BJ)": ["at once", "at once", "at once"]}}}, "other_reactions": [{"equation": "O–[C₃H₉Si]* + MoCl₅ → O–MoCl₄* + [C₃H₉Si]Cl, where the inhibitor's group is in square brackets", "doubts": ["Some of these results are doubtful; see the notes after them."], "r²SCAN+rVV10": {"reaction_energy_with_the_by_product_in_the_gas_eV": 0.03}, "notes_on_the_results": {"doubts": ["Its saddle wasn't followed down to the reactants and the products.", "Other bonds changed too, or an inhibitor was pushed up, and the energies include that."]}}], "notes_on_the_results": {"doubts": ["The search drew one of the face's own O atoms 2.7 Å up, and the energies include that. No barrier to that was calculated.", "D3's coefficients for Mo switch near these structures, by a step of about 0.18 eV for each such atom, so HSE06-D3(BJ)'s values are less sure."]}}, "SiO₂": {"note": "These take the layer as given, though r²SCAN+rVV10 doesn't show it to stay at 400 or 550 °C.", "cell": "1.45 nm², with 149 atoms in the slab and its layer, 1×1 k-points and a cutoff of 540 eV", "not_searched": ["The clean face's reaction MoCl₅ → MoCl₄* + Cl* wasn't searched here."], "whole_molecule": {"held_by": "no bond or hydrogen bond, going by distances", "shortest_distances_Å": {"its Cl to an inhibitor's H": 2.87}, "height_of_its_Mo_above_the_undisturbed_layer's_highest_heavy_atom_Å": 1.3, "bader_charge_of_the_bound_molecule_e": -0.01, "binding_energy_eV": {"r²SCAN+rVV10": -0.56, "rev-vdW-DF2": -0.51, "optB88-vdW": -0.76, "HSE06-D3(BJ)": -0.73, "spread": "0.25 eV (45%)"}, "vibrations": "estimated", "desorption": {"log10_rate_constant_per_second": {"r²SCAN+rVV10": [12.5, "at once", "at once"], "rev-vdW-DF2": [13.0, "at once", "at once"], "optB88-vdW": [10.6, 12.0, 12.8], "HSE06-D3(BJ)": [10.9, 12.2, 12.9], "spread": [2.4, null, null]}}}, "fastest_reaction_by_r²SCAN+rVV10_at_400_C": {"equation": "O–[C₃H₉Si]* + MoCl₅ → O–MoCl₄* + [C₃H₉Si]Cl, where the inhibitor's group is in square brackets", "sort": "an attack across the Si–O bond that anchors the inhibitor", "lengths_at_its_top_Å": {"Si–O, parting": 2.84, "Si–Cl, forming": 3.61, "Mo–O, forming": 1.97}, "reaction_energy_with_the_by_product_in_the_gas_eV": {"r²SCAN+rVV10": 0.11, "rev-vdW-DF2": 0.23, "optB88-vdW": 0.24, "HSE06-D3(BJ)": 0.0, "spread": "0.24 eV (218%)"}, "desorption_barrier_of_the_by_product_eV": {"r²SCAN+rVV10": 0.28, "rev-vdW-DF2": 0.19, "optB88-vdW": 0.57, "HSE06-D3(BJ)": 0.31, "spread": "0.38 eV (136%)"}, "vibrations": "estimated", "log10_prefactor_per_second_at_400_C": 12.2}, "other_reactions": [{"equation": "O–H* + MoCl₅ → O–MoCl₄* + HCl", "doubts": ["Some of these results are doubtful; see the notes after them."], "r²SCAN+rVV10": {"reaction_energy_with_the_by_product_in_the_gas_eV": 0.57}, "notes_on_the_results": {"doubts": ["Its saddle wasn't followed down to the reactants and the products."]}}]}}, "precursor_on_a_layer_with_one_molecule_missing": {"oxidised Mo": {"note": "These take the layer as given, though r²SCAN+rVV10 doesn't show it to stay at 250 or 400 or 550 °C.", "doubts": ["Some of these results are doubtful; see the notes after them."], "whole_molecule": {"held_by": "bonding of its Mo to the face's O", "shortest_distances_Å": {"its Mo to the face's O": 2.17}, "bader_charge_of_the_bound_molecule_e": -0.06, "binding_energy_eV": {"r²SCAN+rVV10": -1.19, "rev-vdW-DF2": -1.03, "optB88-vdW": -1.36, "HSE06-D3(BJ)": -1.26, "spread": "0.33 eV (28%)"}, "vibrations": "estimated", "desorption": {"log10_prefactor_per_second_at_400_C": 17.4, "log10_rate_constant_per_second": {"r²SCAN+rVV10": [7.3, 9.5, 11.0], "rev-vdW-DF2": [8.8, 10.8, 12.0], "optB88-vdW": [5.6, 8.2, 9.9], "HSE06-D3(BJ)": [6.6, 9.0, 10.5], "spread": [3.2, 2.6, 2.1]}}}, "other_reactions": [{"equation": "O–[C₃H₉Si]* + MoCl₅ → O–MoCl₄* + [C₃H₉Si]Cl, where the inhibitor's group is in square brackets", "doubts": ["Some of these results are doubtful; see the notes after them."], "r²SCAN+rVV10": {"reaction_energy_with_the_by_product_in_the_gas_eV": 0.45}, "notes_on_the_results": {"doubts": ["Its product is a neutral MoOCl₄ with no bond to the face or the layer, which could desorb. That wasn't calculated, so its rate isn't that of anything's staying, and leaves out any escape before that product falls back.", "The search drew one of the face's own O atoms 4.0 Å up in the products, and the energies include that. No barrier to that was calculated.", "Other bonds changed too, or an inhibitor was pushed up, and the energies include that."]}}], "notes_on_the_results": {"doubts": ["D3's coefficients for Mo switch near these structures, by a step of about 0.18 eV for each such atom, so HSE06-D3(BJ)'s values are less sure."]}}, "SiO₂": {"note": "These take the layer as given, though r²SCAN+rVV10 doesn't show it to stay at 400 or 550 °C.", "cell": "1.45 nm², with 137 atoms in the slab and its layer, 1×1 k-points and a cutoff of 540 eV", "not_searched": ["The clean face's reaction MoCl₅ → MoCl₄* + Cl* wasn't searched here."], "whole_molecule": {"held_by": "no bond or hydrogen bond, going by distances", "shortest_distances_Å": {"its Cl to the face's Si": 3.53}, "height_of_its_Mo_above_the_undisturbed_layer's_highest_heavy_atom_Å": 0.4, "bader_charge_of_the_bound_molecule_e": 0.0, "binding_energy_eV": {"r²SCAN+rVV10": -0.66, "rev-vdW-DF2": -0.58, "optB88-vdW": -0.86, "HSE06-D3(BJ)": -0.81, "spread": "0.28 eV (42%)"}, "vibrations": "estimated", "desorption": {"log10_prefactor_per_second_at_400_C": 16.5, "log10_rate_constant_per_second": {"r²SCAN+rVV10": [11.6, 12.7, "at once"], "rev-vdW-DF2": [12.4, "at once", "at once"], "optB88-vdW": [9.6, 11.2, 12.2], "HSE06-D3(BJ)": [10.1, 11.6, 12.5], "spread": [2.8, null, null]}}}, "fastest_reaction_by_r²SCAN+rVV10_at_400_C": {"equation": "O–H* + MoCl₅ → O–MoCl₄* + HCl", "sort": "exchange of its Cl with the face's O–H", "lengths_at_its_top_Å": {"O–H, parting": 1.31, "H–Cl, forming": 1.47, "Mo–O, forming": 1.99}, "reaction_energy_with_the_by_product_in_the_gas_eV": {"r²SCAN+rVV10": 0.12, "rev-vdW-DF2": 0.32, "optB88-vdW": 0.11, "HSE06-D3(BJ)": 0.03, "spread": "0.29 eV (242%)"}, "vibrations": "calculated and from the clean face and estimated", "log10_prefactor_per_second_at_400_C": 12.1, "notes_on_the_results": {"doubts": ["In DFT its products didn't keep the equation's bonds while they lay together on the surface, so only their energy apart is given."]}}, "other_reactions": [{"equation": "O–[C₃H₉Si]* + MoCl₅ → O–MoCl₄* + [C₃H₉Si]Cl, where the inhibitor's group is in square brackets", "doubts": ["Some of these results are doubtful; see the notes after them."], "r²SCAN+rVV10": {"reaction_energy_with_the_by_product_in_the_gas_eV": -0.05}, "notes_on_the_results": {"doubts": ["Its saddle wasn't followed down to the reactants and the products."]}}]}}, "comparison": {"about": "These are calculated steps on ideal slabs, and no forecast of whether or where a film grows, even where the methods agree. A rule that we built on such steps called 22 of 50 published cases of selective deposition rightly (44%), where always saying “no selectivity” gets 25. What follows comes from the same states as the rates above. The precursor's uptake is how often an empty site gains it for at least a second. Where the bound molecule stays that long, every collision is assumed to count, less any that a calculated saddle before that state turns back. Otherwise it's the collisions times the chance of its likeliest reaction that leaves its central atom there. It has a range where a product can fall back or carry that atom off, or where the whole molecule, if it ignored its neighbours, would fill most sites but leaves within a second, as the further step that uses that state up takes a second or no time. Where r²SCAN+rVV10 has a by-product leave within that second, its calculated exit is the further step, and gives no range. By our own criterion the inhibitor stays where a lone molecule takes the layer's form within 100 s at 100 Pa, and then can't return to the gas within a second. A form that loses an H to a metal, or an acidic one to a bare metallic nitride's N or a metal's adsorbed O (whose hop to the metal is assumed), stays instead unless it's over 0.2 eV uphill in free energy, with that H adsorbed or gone as H₂ at 0.1 Pa, and always where we lack the H's energy. The layer is then taken to be complete, unless heat removes one of its molecules, or takes one over the top of a scission on a metal (other than a β hydrogen's), within a second, which may only thin it, and the precursor then has no rate. Nor has it where a form that wouldn't last crosses such a top, or loses one of two fragments other than H, sooner than it returns to the gas. Otherwise, where no form stays the surface is taken to be clean, though a few molecules may still break there, and where only another form does, whose layer wasn't calculated, the precursor has no rate. A layer is full by our own cut-off on what a further molecule gains, and a missing molecule's site is as it was before the inhibitor came. Further bonds, cross-links and reactions of a molecule's leftover ligands are left out, and only a few sorts of loss were searched. A form that has given off a by-product is assumed not to return, though on a hydroxylated oxide it might, by taking a neighbouring OH's proton.", "the_inhibitor's_fate": {"oxidised Mo": {"r²SCAN+rVV10": ["is thinned by heat", "is thinned by heat", "is thinned by heat"], "rev-vdW-DF2": ["is thinned by heat", "is thinned by heat", "is thinned by heat"], "optB88-vdW": ["is thinned by heat", "is thinned by heat", "is thinned by heat"], "HSE06-D3(BJ)": ["is thinned by heat", "is thinned by heat", "is thinned by heat"]}, "SiO₂": {"r²SCAN+rVV10": ["stays", "is thinned by heat", "is thinned by heat"], "rev-vdW-DF2": ["stays", "is thinned by heat", "is thinned by heat"], "optB88-vdW": ["stays", "is thinned by heat", "is thinned by heat"], "HSE06-D3(BJ)": ["stays", "is thinned by heat", "is thinned by heat"], "ωB97M-V": ["stays", "is thinned by heat", "is thinned by heat"]}}, "log10_of_the_precursor's_uptake_on_oxidised Mo_over_that_on_SiO₂": {"without the inhibitor": {"r²SCAN+rVV10": ["-1.7 to 1.0", "-1.3 to 1.5", "-1.0 to 1.5"], "rev-vdW-DF2": ["-1.5 to 1.9", "-1.1 to 2.2", "-0.9 to 2.0"], "optB88-vdW": ["-1.3 to 0.0", "-1.6 to 0.4", "-1.4 to 0.7"], "HSE06-D3(BJ)": ["-4.1 to -1.7", "-3.3 to -1.5", "-2.7 to -1.2"], "spread": [3.6, 3.7, 3.2]}}, "at_400_C": {"the inhibitor": "By r²SCAN+rVV10, on oxidised Mo the inhibitor is thinned by heat, and on SiO₂ it is thinned by heat. On oxidised Mo the inhibitor's own barrier is rough, as its top is no saddle. On oxidised Mo heat removes a better-held molecule of the layer in very roughly 10^-5 s (C₃H₉OSi* + H* → C₃H₁₀OSi, +1.2 eV), but that uses up the acidic H, and so only thins it. What that leaves can differ from the calculated gap. On SiO₂ the inhibitor's own barrier is rough, as its top is no saddle. On SiO₂ heat removes a better-held molecule of the layer in very roughly 10^-2 s (C₃H₉OSi* + H* → C₃H₁₀OSi, +2.2 eV), but that uses up the acidic H, and so only thins it. What that leaves can differ from the calculated gap.", "without the inhibitor": "By r²SCAN+rVV10, on oxidised Mo the precursor is taken up by reacting (O–H* + MoCl₅ → O–MoCl₄* + HCl, with that O pulled off the face), at very roughly 10^1 s⁻¹, or at very roughly 10^4 s⁻¹ if the product of another path (MoCl₅ → MoCl₄* + Cl*), which can fall back, is used up at once. On oxidised Mo the top is no saddle, so the rate is rough. On SiO₂ the precursor is taken up by reacting (O–H* + MoCl₅ → O–MoCl₄* + HCl), at about 10^2 s⁻¹. On SiO₂ that reaction may have an easier way than the one that is given, so the rate may be too low. Its calculated uptake is left undecided between the two by r²SCAN+rVV10, rev-vdW-DF2 and optB88-vdW, but at least tenfold faster on SiO₂ by HSE06-D3(BJ). It's over 1 s⁻¹ on both by r²SCAN+rVV10, rev-vdW-DF2 and optB88-vdW."}}}